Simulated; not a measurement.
{"formula": "ThOSe", "space_group": "P4/nmm", "property": "Bader charges", "method": {"name": "r²SCAN, with Bader's analysis of the density", "program": "our DFT code", "known_error": "In our tests on over 100 crystals, our DFT code's and VASP's mean charges of an element differed by 0.01 e in the median, and by about 0.3 e at most, in perchlorates, where our DFT code's match a calculation with all the electrons."}, "notes": ["A Bader charge is not an oxidation state: in a salt it's usually smaller, and in an alloy it also counts how the atoms share the space.", "Our own script averages the atoms' charges, and gives any maximum of the density on a bond between two like atoms of a non-metal or metalloid to those atoms.", "The values leave out spin–orbit coupling.", "The remaining notes are on the crystal's structure and ground state.", "The gap in r²SCAN is typically 20 to 30% too narrow, by our tests.", "With spin–orbit coupling a gap in r²SCAN is usually too narrow, so it needn't be nearer the real one than the gap without."], "values": {"mean_charges_e": {"Th": 2.54, "O": -1.37, "Se": -1.17}, "mean_basin_volumes_Å3": {"Th": 18.5, "O": 11.7, "Se": 27.4}}, "structure": {"origin_choice": 2, "cell": {"a": 4.038, "c": 7.071}, "sites": [["Th", "2c", 0.25, 0.25, 0.1876], ["O", "2a", 0.75, 0.25, 0], ["Se", "2c", 0.25, 0.25, 0.6384]], "relaxed_in": "r²SCAN", "starting_structure": "a measured one from the Crystallography Open Database"}, "ground_state": {"method": "r²SCAN", "program": "our DFT code", "energy_above_hull_meV_per_atom": 0, "magnetic_order": "none"}, "run_times": {"this_property": ["Our DFT code, r²SCAN single point with Bader charges (6 atoms, 384 k-points): 8 s on 4 vCPUs (AMD EPYC)."]}}